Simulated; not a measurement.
{"formula": "C12H10N4O3", "space_group": "P-1", "property": "electric field gradients and quadrupole couplings", "method": {"name": "r²SCAN+rVV10", "program": "dft", "known_error": "In our tests on 74 crystals, 83 quadrupole couplings of various elements lay typically 10% from the measured ones, and within 25% four times in five, though small ones can be far off."}, "notes": ["The gradients are for atoms at rest. Vzz is the tensor's principal value of largest size. A coupling is the size of eQVzz/h, for the isotope's tabulated quadrupole moment Q (Stone, IAEA, INDC(NDS)-0833, 2021). A site's number counts its element's sites in the structure's order.", "Our tests had no ²H, and no ¹⁴N in a molecule. Where water or a CH₃, NH₃ or NH₄ group turns, a measured coupling is an average, and can be far smaller."], "caution": "Some of these results are doubtful; see the notes after them.", "values": {"sites": {"C1": {"Vzz_1e21_V_per_m2": 2.22, "asymmetry": 0.56}, "C2": {"Vzz_1e21_V_per_m2": 2.12, "asymmetry": 0.37}, "C3": {"Vzz_1e21_V_per_m2": -2.39, "asymmetry": 0.66}, "C4": {"Vzz_1e21_V_per_m2": 3.55, "asymmetry": 0.12}, "C5": {"Vzz_1e21_V_per_m2": -2.64, "asymmetry": 0.45}, "C6": {"Vzz_1e21_V_per_m2": 2.78, "asymmetry": 0.68}, "C7": {"Vzz_1e21_V_per_m2": 3.12, "asymmetry": 0.4}, "C8": {"Vzz_1e21_V_per_m2": 2.73, "asymmetry": 0.53}, "C9": {"Vzz_1e21_V_per_m2": 2.66, "asymmetry": 0.05}, "C10": {"Vzz_1e21_V_per_m2": 3.57, "asymmetry": 0.07}, "C11": {"Vzz_1e21_V_per_m2": 2.32, "asymmetry": 0.13}, "C12": {"Vzz_1e21_V_per_m2": 2.96, "asymmetry": 0.71}, "H1": {"Vzz_1e21_V_per_m2": 2.66, "asymmetry": 0.25, "isotope": "2H", "quadrupole_coupling_size_MHz": 0.183, "highest_NQR_line_MHz": 0.149}, "H2": {"Vzz_1e21_V_per_m2": 2.81, "asymmetry": 0.08, "isotope": "2H", "quadrupole_coupling_size_MHz": 0.194, "highest_NQR_line_MHz": 0.15}, "H3": {"Vzz_1e21_V_per_m2": 2.82, "asymmetry": 0.06, "isotope": "2H", "quadrupole_coupling_size_MHz": 0.195, "highest_NQR_line_MHz": 0.149}, "H4": {"Vzz_1e21_V_per_m2": 2.94, "asymmetry": 0.06, "isotope": "2H", "quadrupole_coupling_size_MHz": 0.203, "highest_NQR_line_MHz": 0.155}, "H5": {"Vzz_1e21_V_per_m2": 2.86, "asymmetry": 0.06, "isotope": "2H", "quadrupole_coupling_size_MHz": 0.198, "highest_NQR_line_MHz": 0.151}, "H6": {"Vzz_1e21_V_per_m2": 2.88, "asymmetry": 0.08, "isotope": "2H", "quadrupole_coupling_size_MHz": 0.199, "highest_NQR_line_MHz": 0.153}, "H7": {"Vzz_1e21_V_per_m2": 2.91, "asymmetry": 0.04, "isotope": "2H", "quadrupole_coupling_size_MHz": 0.201, "highest_NQR_line_MHz": 0.153}, "H8": {"Vzz_1e21_V_per_m2": 2.55, "asymmetry": 0.2, "isotope": "2H", "quadrupole_coupling_size_MHz": 0.176, "highest_NQR_line_MHz": 0.141}, "H9": {"Vzz_1e21_V_per_m2": 2.91, "asymmetry": 0.07, "isotope": "2H", "quadrupole_coupling_size_MHz": 0.201, "highest_NQR_line_MHz": 0.155}, "H10": {"Vzz_1e21_V_per_m2": 2.85, "asymmetry": 0.07, "isotope": "2H", "quadrupole_coupling_size_MHz": 0.197, "highest_NQR_line_MHz": 0.151}, "O1": {"Vzz_1e21_V_per_m2": -13.1, "asymmetry": 0.66, "isotope": "17O", "quadrupole_coupling_size_MHz": 8.09, "highest_NQR_line_MHz": 2.26}, "O2": {"Vzz_1e21_V_per_m2": -21.9, "asymmetry": 0.72, "isotope": "17O", "quadrupole_coupling_size_MHz": 13.6, "highest_NQR_line_MHz": 3.77}, "O3": {"Vzz_1e21_V_per_m2": -22.1, "asymmetry": 0.7, "isotope": "17O", "quadrupole_coupling_size_MHz": 13.7, "highest_NQR_line_MHz": 3.8}, "N1": {"Vzz_1e21_V_per_m2": -7.2, "asymmetry": 0.55, "Vzz_axis": "at 87° to the line to its nearest atom, an H", "isotope": "14N", "quadrupole_coupling_size_MHz": 3.56, "highest_NQR_line_MHz": 3.16}, "N2": {"Vzz_1e21_V_per_m2": -6.67, "asymmetry": 0.81, "Vzz_axis": "at 85° to the line to its nearest atom, an H", "isotope": "14N", "quadrupole_coupling_size_MHz": 3.3, "highest_NQR_line_MHz": 3.14}, "N3": {"Vzz_1e21_V_per_m2": -2.16, "asymmetry": 0.36, "Vzz_axis": "at 61° to its shortest bond (to O)", "isotope": "14N", "quadrupole_coupling_size_MHz": 1.07, "highest_NQR_line_MHz": 0.896}, "N4": {"Vzz_1e21_V_per_m2": -8.63, "asymmetry": 0.01, "Vzz_axis": "at 60° to its shortest bond (to C)", "isotope": "14N", "quadrupole_coupling_size_MHz": 4.26, "highest_NQR_line_MHz": 3.21}}}, "structure": {"cell": {"a": 6.68, "b": 7.893, "c": 11.266, "alpha": 80.47, "beta": 87.14, "gamma": 67.51}, "sites": [["C", "2i", 0.1469, 0.3146, 0.3843], ["C", "2i", 0.1741, 0.0389, 0.6893], ["C", "2i", 0.2062, 0.0668, 0.5647], ["C", "2i", 0.2312, 0.8586, 0.7478], ["C", "2i", 0.2514, 0.2267, 0.1861], ["C", "2i", 0.2552, 0.1002, 0.1096], ["C", "2i", 0.254, 0.1462, 0.9846], ["C", "2i", 0.2591, 0.3965, 0.1295], ["C", "2i", 0.2587, 0.3149, 0.9317], ["C", "2i", 0.2653, 0.4378, 0.0057], ["C", "2i", 0.3165, 0.7114, 0.6825], ["C", "2i", 0.3405, 0.7539, 0.5599], ["H", "2i", 0.0708, 0.3502, 0.556], ["H", "2i", 0.1025, 0.1575, 0.736], ["H", "2i", 0.2089, 0.8322, 0.8442], ["H", "2i", 0.2542, 0.044, 0.9317], ["H", "2i", 0.2575, 0.4972, 0.184], ["H", "2i", 0.257, 0.3498, 0.8346], ["H", "2i", 0.2726, 0.5704, 0.9671], ["H", "2i", 0.2816, 0.0493, 0.351], ["H", "2i", 0.3641, 0.5681, 0.7251], ["H", "2i", 0.4034, 0.6464, 0.5035], ["O", "2i", 0.0648, 0.484, 0.3498], ["O", "2i", 0.2029, 0.8342, 0.0901], ["O", "2i", 0.3449, 0.8417, 0.2568], ["N", "2i", 0.1464, 0.2472, 0.5048], ["N", "2i", 0.2383, 0.1857, 0.3097], ["N", "2i", 0.2668, 0.9145, 0.1554], ["N", "2i", 0.2882, 0.9274, 0.5019]], "relaxed_in": "r²SCAN+rVV10", "starting_structure": "a measured one from the Crystallography Open Database"}, "ground_state": {"method": "r²SCAN+rVV10", "program": "dft", "energy_above_hull_meV_per_atom": 306, "magnetic_order": "none"}, "notes_on_the_results": {"notes": ["By Löwdin's projections, N1's p orbital along the axis of Vzz holds 1.59 electrons, and the two across it 1.25 each on average; N2's p orbital along the axis of Vzz holds 1.58 electrons, and the two across it 1.25 each on average; N4's p orbital along the axis of Vzz holds 1.58 electrons, and the two across it 1.18 each on average. These counts move charge from anions to cations, so they compare only between sites with like neighbours, and to about 0.03 electron. In our tests such counts followed large changes of a gradient, but not always those of about 10%.", "Where the asymmetry is near 1, Vzz's sign and axis say little.", "The remaining notes are on the crystal's structure and ground state.", "In our tests on crystals of molecules, so narrow a gap in r²SCAN+rVV10 was typically 25 to 40% narrower than HSE06's, which may itself be too narrow."]}, "run_times": {"this_property": ["r²SCAN+rVV10 single point with electric field gradients (58 atoms, 90 k-points): 23 s on 16 vCPUs (AMD EPYC).", "r²SCAN+rVV10 single point (58 atoms, 90 k-points): 38 s on 16 vCPUs (AMD EPYC).", "Together these used 16 vCPU-minutes."]}}